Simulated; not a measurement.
{"formula": "Cs2NaLuAs2", "space_group": "Ibam", "property": "spin–orbit splittings at the band edges", "method": {"name": "r²SCAN with spin–orbit coupling", "program": "dft", "known_error": "In our tests on 11 semiconductors with no atom heavier than tellurium, r²SCAN's split-off energies were typically 5% under the measured ones (in Carrier and Wei, arXiv:cond-mat/0403409), while its gaps are usually too narrow, and its spin splittings have had only one test against measurement (Sakano et al., arXiv:1205.3005)."}, "notes": ["The bands, and so the gap, were made self-consistent with spin–orbit coupling, with no atom moved.", "The crystal has an inversion, which with time reversal keeps every level twofold, so no band's spins are split.", "Coordinates of k are in the reciprocal axes of the conventional cell.", "The remaining notes are on the crystal's structure and ground state.", "The gap in r²SCAN+rVV10 is typically 20 to 30% too narrow, by our tests."], "values": {"r²SCAN_gap_without_the_coupling_eV": 1.64, "r²SCAN_gap_with_the_coupling_eV": 1.64, "valence_top_at": "near k = (0.51, 0.05, 0)", "conduction_bottom_at": "Γ", "valence_spin_splitting_meV": 0, "valence_spin_splitting_coefficient_α_eV_Å": 0, "conduction_spin_splitting_meV": 0, "conduction_spin_splitting_coefficient_α_eV_Å": 0}, "structure": {"cell": {"a": 7.107, "b": 16.371, "c": 7.018}, "sites": [["Cs", "8j", 0.21, 0.1828, 0], ["Na", "4a", 0, 0, 0.25], ["Lu", "4b", 0.5, 0, 0.25], ["As", "8j", 0.2187, 0.4103, 0]], "relaxed_in": "r²SCAN+rVV10", "starting_structure": "a guess, made by putting other elements into another crystal's structure, and relaxing or resizing it with learned potentials"}, "ground_state": {"method": "r²SCAN+rVV10", "program": "dft", "energy_above_hull_meV_per_atom": 0, "magnetic_order": "none"}, "notes_on_the_results": {"notes": ["Without the coupling, neither edge is a threefold level that lies clear of the other bands, so no split-off energy is given."]}, "run_times": {"this_property": ["r²SCAN single point, 2 runs (12 atoms): 17 s (32 k-points) and 36 s (120 k-points) on 4 vCPUs (Intel Xeon).", "r²SCAN single point with band energies (12 atoms, 32 k-points, bands at 61 k-points): 16 s on 16 vCPUs (Intel Xeon).", "r²SCAN single point with band energies, 3 runs (12 atoms, 32 k-points): from 24 s (bands at 11 k-points) to 34 s (bands at 22 k-points) on 4 vCPUs (Intel Xeon), summing to 91 s.", "r²SCAN+SOC single point with band energies (12 atoms, 32 k-points, with a search for the band edges over many further k-points): 21 s on 16 vCPUs (Intel Xeon).", "Together these used 19 vCPU-minutes."]}}